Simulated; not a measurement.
{"formula": "Cu3TaTe3Se", "space_group": "R3m", "property": "Seebeck coefficient against doping and temperature", "of": {"carriers": "electrons"}, "method": {"name": "Boltzmann equation at a constant relaxation time, on r²SCAN's bands with spin–orbit coupling and without rVV10", "program": "The DFT code and BoltzTraP2 26.3.1", "known_error": "In our only tests with gaps over 1 eV in r²SCAN, on three oxides and TiCoSb, whose gaps reach 2.2 eV, it fell short of all 14 measured coefficients, typically by a third."}, "notes": ["BoltzTraP2 interpolated the bands from 186 k-points that symmetry leaves distinct, and misses further points near the edges by about 2 meV.", "Each mass is that of one parabolic band with as many electrons and the same conductivity or Seebeck coefficient. Those are of the electrons alone, and count the undoped crystal's own among them.", "The values without an axis are for grains of all orientations side by side.", "While one sign of carrier conducts, the coefficient depends on how the relaxation time changes with energy, and not on its length. The second set of values has scattering in proportion to the density of states, which in doped crystals missed measurements by more, nearly always falling short, and sometimes had the wrong sign.", "The highest power factor is sought among the dopings of 10¹⁷ to 10²¹ per cm³ that give the coefficient the carriers' own sign, and leave the Fermi level within 0.5 eV of the gap.", "Doping only moves the Fermi level in the static crystal's bands, which is crude at 10²¹ per cm³. Phonon drag and polarons are left out, and whether the crystal can be so doped or so heated isn't calculated.", "The remaining notes are on the crystal's structure and ground state.", "r²SCAN+rVV10 puts Cu's and Ag's filled d levels too high, so such a compound's gap is typically 0.6 to 1.1 eV too narrow, and can close."], "caution": "Some of these results are doubtful; see the notes after them.", "structure": {"cell": {"a": 8.21, "c": 10.213}, "sites": [["Cu", "9b", 0.1645, 0.8355, 0], ["Ta", "3a", 0, 0, 0.1674], ["Te", "9b", 0.1757, 0.8243, 0.2537], ["Se", "3a", 0, 0, 0.9283]], "relaxed_in": "r²SCAN+rVV10", "starting_structure": "a guess, made by putting other elements into another crystal's structure, and relaxing or resizing it with learned potentials"}, "values": {"net_doping_per_cm3": [1e+18, 1e+19, 1e+20, 1e+21], "seebeck_coefficient_microvolt_per_K": {"300 K": [-621, -423, -229, -69], "600 K": [-696, -498, -301, -114], "900 K": [-690, -538, -340, -147]}, "seebeck_coefficient_with_scattering_by_density_of_states_microvolt_per_K": {"300 K": [-577, -380, -187, -36], "600 K": [-650, -452, -256, -74], "900 K": [-366, -489, -296, -104]}, "seebeck_coefficient_by_axis_microvolt_per_K": {"a": {"300 K": [-623, -425, -230, -68], "600 K": [-697, -499, -302, -115], "900 K": [-688, -539, -341, -149]}, "c": {"300 K": [-619, -421, -228, -71], "600 K": [-696, -497, -300, -111], "900 K": [-695, -535, -338, -144]}}, "conductivity_over_relaxation_time_1e18_per_ohm_m_s": {"300 K": [0.022, 0.22, 2.2, 21], "600 K": [0.02, 0.2, 2.0, 18], "900 K": [0.018, 0.17, 1.7, 15]}, "conductivity_over_relaxation_time_by_axis_1e18_per_ohm_m_s": {"a": {"300 K": [0.021, 0.21, 2.2, 20], "600 K": [0.02, 0.2, 2.0, 18], "900 K": [0.018, 0.17, 1.7, 15]}, "c": {"300 K": [0.023, 0.23, 2.3, 22], "600 K": [0.021, 0.21, 2.1, 18], "900 K": [0.018, 0.18, 1.7, 15]}}, "undoped_seebeck_coefficient_microvolt_per_K": {"600 K": 397, "900 K": 262}, "undoped_seebeck_coefficient_with_scattering_by_density_of_states_microvolt_per_K": {"600 K": 930, "900 K": 609}, "undoped_seebeck_coefficient_by_axis_microvolt_per_K": {"a": {"600 K": 456, "900 K": 285}, "c": {"600 K": 246, "900 K": 210}}, "undoped_conductivity_over_relaxation_time_1e18_per_ohm_m_s": {"600 K": 8.1e-05, "900 K": 0.0062}, "undoped_conductivity_over_relaxation_time_by_axis_1e18_per_ohm_m_s": {"a": {"600 K": 8.7e-05, "900 K": 0.0065}, "c": {"600 K": 6.8e-05, "900 K": 0.0056}}, "undoped_carriers_of_each_sign_per_cm3": {"600 K": 1100000000000000.0, "900 K": 1.1e+17}, "fermi_level_above_the_conduction_band_bottom_eV": {"300 K": [-0.12, -0.06, 0.0, 0.13], "600 K": [-0.3, -0.18, -0.06, 0.11], "900 K": [-0.5, -0.32, -0.14, 0.07]}, "conductivity_mass_in_electron_masses": {"300 K": [1.3, 1.3, 1.3, 1.4], "600 K": [1.4, 1.4, 1.4, 1.6], "900 K": [1.6, 1.6, 1.7, 1.9]}, "seebeck_mass_in_electron_masses": {"300 K": [2.7, 2.7, 2.7, 2.4], "600 K": [2.4, 2.4, 2.4, 2.1], "900 K": [2.2, 2.2, 2.2, 2.0]}, "highest_power_factor_over_relaxation_time_1e10_W_per_m_K2_s": {"300 K": 14, "600 K": 27, "900 K": 34}, "doping_at_that_power_factor_per_cm3": {"300 K": 3e+20, "600 K": 5e+20, "900 K": 6e+20}, "seebeck_coefficient_at_that_power_factor_microvolt_per_K": {"300 K": -143, "600 K": -174, "900 K": -184}, "gap_of_these_bands_eV": 1.17}, "ground_state": {"method": "r²SCAN+rVV10", "program": "dft", "energy_above_hull_meV_per_atom": 2, "magnetic_order": "none"}, "notes_on_the_results": {"notes": ["The undoped crystal's own electrons and holes change the coefficient by 10 μV/K or more up to 10¹⁸ per cm³ at 900 K, and the second set's often at heavier doping and lower temperature too. Those values hang on the gap, and on giving electrons and holes the same relaxation time. r²SCAN usually makes a gap too narrow. HSE06 gives these bands a gap of 1.60 eV.", "The bands have a gap of 1.17 eV, against a gap of 1.24 eV without spin–orbit coupling.", "Within 0.3 eV of their bottom, the conduction bands have minima at the zone-boundary point k = (0.5, 0, 0.5) (3 valleys). Here k is in the reciprocal axes of the conventional cell. Valleys with a barrier of under 15 meV between them count as one.", "The undoped values hang on the gap, and the coefficient above all on the assumption that electrons and holes have the same relaxation time. At 600 K they hold only for a perfect crystal, since a real one's defects can outnumber so few carriers. At 600 K the coefficient can be tens of μV/K off, since the sums count no state over 18 kT from the Fermi level. At 300 K the gap is too wide for the sums to give them."]}, "run_times": {"this_property": ["r²SCAN single point, 2 runs (8 atoms): 11 s (54 k-points) and 22 s (200 k-points) on 4 vCPUs (AMD EPYC).", "r²SCAN single point with band energies, 2 runs (8 atoms, 54 k-points): 16 s (bands at 21 k-points) and 17 s (bands at 36 k-points) on 4 vCPUs (AMD EPYC).", "r²SCAN+SOC single point with band energies, 3 runs (8 atoms, 54 k-points): from 16 s (bands at 31 k-points) to 71 s (bands at 127 k-points) on 16 vCPUs (Intel Xeon), summing to 1.9 min.", "BoltzTraP2, band interpolation and Boltzmann transport (8 atoms, 16 bands, 186 irreducible k-points): 6 s on 4 vCPUs (AMD EPYC).", "BoltzTraP2, band interpolation and search for valleys (8 atoms, 16 bands, 186 irreducible k-points): 2 s on 4 vCPUs (AMD EPYC).", "Together these used 36 vCPU-minutes."]}}